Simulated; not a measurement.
{"formula": "Mo3Ru2N", "space_group": "P4_132", "property": "optical response and colour of a metal", "method": {"name": "r²SCAN", "program": "dft", "known_error": "In our tests on 21 metals, its reflectance near 633 nm missed the measured one by 4 percentage points in the median, but by 19 to 28 in copper, TiN and AuAl₂, and in an earlier test by 38 in VN."}, "notes": ["The spectrum is that of independent particles, without local fields or spin–orbit coupling. The free electrons' damping isn't calculated, but taken as 0.1 eV. The transitions between bands are smeared by 0.1 eV, and their lifetimes, which would smooth peaks and dips, are left out.", "A reflectance is a flat surface's at normal incidence, and the colour is that of its mirror reflection in daylight. They and ε are means over polarisations. The film is free-standing and has that mean ε, and the sunlight is AM1.5G. The sphere is far smaller than the wavelength, and a value for a range is a mean over photon energy.", "The lowest plasmon is taken as the first energy at which ε₁ rises through zero with an ε₂ under 2, or under 5 if that zero is sharp. The strongest peak of energy loss can lie far higher. Over 8 eV ε₁ often grazes zero, so the plasmon can be many eV wide, and another zero could have counted. Its energy hasn't been tested against measurement."], "structure": {"cell": {"a": 6.794}, "sites": [["Mo", "12d", 0.125, 0.2061, 0.4561], ["Ru", "8c", 0.0667, 0.0667, 0.0667], ["N", "4a", 0.375, 0.375, 0.375]], "relaxed_in": "r²SCAN", "starting_structure": "a calculated one from the Alexandria database"}, "values": {"unscreened_plasma_energy_of_free_electrons_eV": 2.26, "lowest_plasmon_eV": 11.89, "interband_onset_eV": null, "reflectance_percent": {"450 nm": 65, "550 nm": 66, "633 nm": 67, "650 nm": 66}, "permittivity_at_633_nm": {"ε1": -4.1, "ε2": 43}, "interband_ε2": {"0.5 eV": 164, "0.75 eV": 98, "1 eV": 80, "1.25 eV": 59, "1.5 eV": 51, "2 eV": 42, "3 eV": 27, "5 eV": 12}, "plasmonic_quality_−ε1/ε2_at_633_nm": 0.1, "colour_CIELAB": {"L*": 85, "a*": 0, "b*": 1, "C*": 1}, "sunlight_absorbed_by_an_opaque_piece_percent": 31, "daylight_through_a_10_nm_film_percent": 10, "absorption_of_a_small_sphere_in_water_um2_per_um3": {"400 to 700 nm": 7.9, "700 to 1350 nm": 2.6}, "mean_interband_ε2_from_800_to_2500_nm": 83}, "ground_state": {"method": "r²SCAN", "program": "dft", "energy_above_hull_meV_per_atom": 31, "magnetic_order": "none"}, "notes_on_the_results": {"notes": ["With the transitions between bands, the lowest plasmon lies at 11.89 eV, where the mean ε₁ rises through zero and ε₂, with the free electrons' part, is 1.6.", "The mean ε₂ of the transitions between bands is already over 1 at 0.3 eV, the lowest energy that is looked at, so no onset is given. A clear window, in which it stays under 1 just above the plasmon, is looked for only where the plasmon lies under 5 eV.", "The absorption of a small sphere of it in water has no strong, clear peak between 0.5 and 5 eV, but rises to 42 μm² per μm³ by 5 eV. The sphere's plasmon needs ε₁ near −3.5 and a small ε₂."]}, "run_times": {"this_property": ["r²SCAN single point with independent-particle optics (24 atoms, 256 k-points, 359 bands, k·p interpolation between the k-points): 6.0 min on 4 vCPUs (Intel Xeon)."]}}